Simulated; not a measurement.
{"series": "The hop of an interstitial Ga in crystals with a gap, at the charge +1", "what_changes": "the host", "about": "These values are gathered from the members' own records, and the series may have further members that aren't given here. A pair of members is compared in the methods that have both. The methods disagree on it if two put it in opposite orders, each by more than any stated margin, and it's otherwise too close to tell if one is within that margin. Signs are counted likewise. A percentage is null where the mean size is within the margin. Agreement between methods doesn't show that they're right.", "quantities": [{"quantity": "the migration volume, in Å³", "methods_and_checks": ["Plane-wave PAW DFT, from supercells' stresses, with each method on its own lattice. This kind missed its check against measurements. The main methods missed five measured migration volumes, all small, by 93% of their mean size on average. Only one was in a host with a gap, germanium, where r²SCAN has the right sign but over twice the size. No saddle's anisotropy was checked. A migration volume can depend on the supercell's size, mostly in oxides and Ge. In r²SCAN a larger supercell changed 13 of 77 migration volumes by over 10% and 0.5 Å³, with a median of 19% among those. Ten of them were among the 32 in oxides, and two among the five in Ge."], "members": [{"member": "4H-SiC", "note": "In its lowest form the added Ga has taken a site of Si, and the atom between the sites is the Si that it ousted.", "r²SCAN": 2.1, "HSE06": 1.9, "PBEsol": 1.9}, {"member": "SiGe ordered as zinc blende", "r²SCAN": 3.8, "HSE06": 3.4, "PBEsol": 3.1}, {"member": "bixbyite Sc2O3", "note": "The atom that moves most is O."}, {"member": "bixbyite Y2O3", "note": "The atom that moves most is O."}, {"member": "diamond", "note": "In its lowest form the added Ga has taken a site of C, and the lattice nearby has made room for the C that it ousted.", "PBEsol": -0.3}, {"member": "fluorite-type CaF2", "note": "The atom that moves most is F.", "r²SCAN": 10.3, "HSE06": 11.8}, {"member": "germanium", "note": "This volume depends on the supercell, as a larger one changed it by -0.6 Å³ in r²SCAN, or 2% of the host's volume per atom."}, {"member": "hexagonal La2O3"}, {"member": "monoclinic ZrO2"}, {"member": "orthorhombic Si2N2O"}, {"member": "polar Hf0.5Zr0.5O2 with its cations ordered"}, {"member": "rhombohedral LaAlO3"}, {"member": "rock-salt MgO", "note": "The atom that moves most is Mg."}, {"member": "silicon", "HSE06": 2.4, "PBEsol": 2.2}, {"member": "wurtzite AlN", "PBEsol": 1.9}, {"member": "wurtzite BeO", "note": "In its lowest form the added Ga has taken a site of Be, and the lattice nearby has made room for the Be that it ousted."}, {"member": "zinc-blende AlAs", "HSE06": 7.5, "PBEsol": 7.2}, {"member": "zinc-blende BN", "note": "The atom that moves most is B. In its lowest form the added Ga has taken a site of B, and the lattice nearby has made room for the B that it ousted."}, {"member": "zinc-blende InP", "HSE06": 2.6, "PBEsol": 2.2}, {"member": "zinc-blende ZnSe"}, {"member": "zinc-blende ZnTe", "r²SCAN": 5.9, "HSE06": 6.7}, {"member": "zircon-type HfSiO4"}, {"member": "zircon-type ZrSiO4"}, {"member": "α-Al2O3"}, {"member": "α-quartz"}, {"member": "θ-Al2O3", "note": "The atom that moves most is Al."}]}]}